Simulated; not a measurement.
{"formula": "Rh2IrO6", "space_group": "Pnnm", "property": "orbital make-up of the electronic states", "method": {"name": "r²SCAN, with Löwdin's projections of the states", "program": "our DFT code", "known_error": "In our tests on 61 crystals, our DFT code and VASP agreed within 0.05 eV on a centre and 1 point on a share nine times in ten, but another choice of orbitals often changes a share by 10 to 60% of itself, and typically moves a centre by 0.1 eV, or by 0.3 for an early metal's d and 0.7 for a metal's p."}, "notes": ["Our DFT code projects the states on free atoms' orbitals, made orthogonal by Löwdin's method, and our own script averages over energy, so counts and shares are approximate.", "A shell's centre is the mean energy of the middle 80% of its filled states, over all its element's atoms, and its marks are the means around their 10% and 90% points. Its count includes its share of the bonds, so a formally empty shell has one too.", "What a shell has below the lowest energy that is counted, as in the 2s bands of N, O and F, is left out, so its count can be short.", "Energies are from the Fermi level, and states are counted down to −12 eV. A shell may have gaps between its marks, so its centre is a mean and needn't be a level. Weight in a distant band can pull a mark far out, and the centre too.", "Densities of states are of both spins, and are converged to about 5%, except beside narrow peaks and in dips. Those at the Fermi level are averaged over about 0.1 eV, so beside a steep edge they take in its tail.", "The rest of the states lies in shells that aren't named, such as most elements' outer s, or in no orbital, as between the atoms. Most metals' empty p shells aren't projected on, so their neighbours' counts and shares take in part of that weight.", "These states are calculated without spin–orbit coupling, which would split Ir 5d."], "structure": {"cell": {"a": 4.306, "b": 5.299, "c": 8.533}, "sites": [["Rh", "4e", 0, 0, 0.1814], ["Ir", "2c", 0, 0.5, 0], ["O", "4g", 0.2122, 0.1636, 0], ["O", "8h", 0.234, 0.6713, 0.1616]], "relaxed_in": "r²SCAN", "starting_structure": "a calculated one from the Alexandria database"}, "values": {"filled_shells": {"Rh 4d": {"electrons_per_atom": 7.1, "centre_eV": -3.1, "lower_mark_eV": -7.2, "upper_mark_eV": -0.6}, "Ir 5d": {"electrons_per_atom": 6.5, "centre_eV": -3.82, "lower_mark_eV": -7.6, "upper_mark_eV": -0.6}, "O 2p": {"electrons_per_atom": 4.8, "centre_eV": -4.65, "lower_mark_eV": -7.4, "upper_mark_eV": -1.2}}, "states_at_the_fermi_level_per_eV_per_atom": 0.5, "mean_states_per_eV_per_atom_in_ranges_from_the_fermi_level": {"−1.5 to 0 eV": 0.79, "−0.3 to 0 eV": 0.53, "0 to 0.3 eV": 0.37, "0 to 1.5 eV": 0.23}, "shares_at_the_fermi_level_percent": {"O 2p": 44, "Rh 4d": 40, "Ir 5d": 13, "the rest": 3}, "states_at_the_fermi_level_per_eV_per_atom_of_its_element": {"Rh 4d": 0.89, "Ir 5d": 0.59, "O 2p": 0.33}}, "ground_state": {"method": "r²SCAN", "program": "our DFT code", "energy_above_hull_meV_per_atom": 98, "magnetic_order": "none"}, "notes_on_the_results": {"notes": ["Within 1.5 eV of the Fermi level the density of states, per eV and atom and averaged over about 0.1 eV, is highest (1.11) at −0.65 eV. It stays above half of that from −1.98 to −0.18 eV, which reaches beyond those 1.5 eV. Unaveraged, it is under 0.002, as in a gap or a very light band, from about +1.02 to +1.37 eV.", "The remaining notes are on the crystal's structure and ground state.", "The crystal lies 98 meV per atom above another structure of this formula, one built by analogy with a form of Rh₂OsO₆, in space group P4_2/mnm."]}, "run_times": {"this_property": ["Our DFT code, r²SCAN single point with density of states (18 atoms, 224 k-points, 1,560-point k-mesh for the density of states): 63 s on 16 vCPUs (Intel Xeon)."]}}